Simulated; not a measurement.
{"formula": "Ta14NbMo", "space_group": "Cmmm", "property": "orbital make-up of the electronic states", "method": {"name": "r²SCAN, with Löwdin's projections of the states", "program": "our DFT code", "known_error": "In our tests on 61 crystals, our DFT code and VASP agreed within 0.05 eV on a centre and 1 point on a share nine times in ten, but another choice of orbitals often changes a share by 10 to 60% of itself, and typically moves a centre by 0.1 eV, or by 0.3 for an early metal's d and 0.7 for a metal's p."}, "notes": ["Our DFT code projects the states on free atoms' orbitals, made orthogonal by Löwdin's method, and our own script averages over energy, so counts and shares are approximate.", "A shell's centre is the mean energy of the middle 80% of its filled states, over all its element's atoms, and its marks are the means around their 10% and 90% points. Its count includes its share of the bonds, so a formally empty shell has one too.", "Energies are from the Fermi level, and states are counted down to −17 eV. A shell may have gaps between its marks, so its centre is a mean and needn't be a level. Weight in a distant band can pull a mark far out, and the centre too.", "Densities of states are of both spins, and are converged to about 5%, except beside narrow peaks and in dips. Those at the Fermi level are averaged over about 0.1 eV, so beside a steep edge they take in its tail.", "The rest of the states lies in shells that aren't named, such as most elements' outer s, or in no orbital, as between the atoms. Most metals' empty p shells aren't projected on, so their neighbours' counts and shares take in part of that weight.", "These states are calculated without spin–orbit coupling, which would split Ta 5d."], "structure": {"cell": {"a": 6.591, "b": 9.331, "c": 9.299}, "sites": [["Ta", "2a", 0, 0, 0], ["Ta", "2b", 0.5, 0, 0], ["Ta", "4e", 0.25, 0.25, 0], ["Ta", "4f", 0.25, 0.25, 0.5], ["Ta", "8n", 0, 0.2517, 0.2466], ["Ta", "8o", 0.246, 0, 0.2574], ["Nb", "2c", 0.5, 0, 0.5], ["Mo", "2d", 0, 0, 0.5]], "relaxed_in": "r²SCAN", "starting_structure": "a calculated one from the Alexandria database"}, "values": {"filled_shells": {"Ta 5d": {"electrons_per_atom": 4.0, "centre_eV": -1.75, "lower_mark_eV": -3.8, "upper_mark_eV": -0.3}, "Nb 4d": {"electrons_per_atom": 4.4, "centre_eV": -1.73, "lower_mark_eV": -3.8, "upper_mark_eV": -0.3}, "Mo 4d": {"electrons_per_atom": 5.3, "centre_eV": -1.9, "lower_mark_eV": -3.7, "upper_mark_eV": -0.5}}, "states_at_the_fermi_level_per_eV_per_atom": 1.13, "mean_states_per_eV_per_atom_in_ranges_from_the_fermi_level": {"−1.5 to 0 eV": 1.46, "−0.3 to 0 eV": 1.39, "0 to 0.3 eV": 0.98, "0 to 1.5 eV": 0.57}, "shares_at_the_fermi_level_percent": {"Ta 5d": 75, "Nb 4d": 6, "Mo 4d": 4, "the rest": 15}, "states_at_the_fermi_level_per_eV_per_atom_of_its_element": {"Ta 5d": 0.97, "Nb 4d": 1.08, "Mo 4d": 0.65}}, "ground_state": {"method": "r²SCAN", "program": "our DFT code", "energy_above_hull_meV_per_atom": 15, "magnetic_order": "none"}, "notes_on_the_results": {"notes": ["Within 1.5 eV of the Fermi level the density of states, per eV and atom and averaged over about 0.1 eV, is highest (1.84) at the lower end of that range. Within 1.5 eV of the Fermi level it is lowest (0.28) at +1.30 eV."]}, "run_times": {"this_property": ["Our DFT code, r²SCAN single point with density of states (16 atoms, 196 k-points, 1,008-point k-mesh for the density of states): 45 s on 16 vCPUs (AMD EPYC)."]}}